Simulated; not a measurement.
{"material": "amorphous SiO₂/largely crystalline HfO₂ with an oxide layer of 75% Mo and 25% V", "family": "dipole layers between amorphous silica and largely crystalline hafnia", "design": {"dopant": "V", "codopant": "Mo", "share": 75}, "added_cations_1e14_per_cm2": {"Mo": 5.44, "V": 1.81}, "method": "Learned potentials made this structure. NEP89 quenched the two films, and PET-MAD relaxed them, and then, with every mass set to 25 u, melted the middle of the stack at 5000 K, held it at 3200 K for 4.5 ps, cooled it to 1400 K in 9 ps and then to 100 K, and relaxed it. r²SCAN at 500 eV (PAW, Γ point, dipole correction) then relaxed it for up to 12 steps, towards 0.12 eV/Å. Atoms tagged 0 stayed where the potentials put them, and those tagged 2 moved as one body. The undoped stacks' and crystalline oxides' values were calculated beforehand in the DFT code, with the same PAW files. A threshold shift is the vacuum step of a blank, which is the same stack with a layer of HfO₂, less this stack's.", "check_against_measurements": "This method missed its check: for six elements, differences between mean shifts were 0.32 V off, where 0.25 was allowed and predicting no change gives 0.44. That supports a large change's direction, and not its size. The other quantities are unchecked. No measured shift was compared for Mo. No measured shift was compared for V.", "limits": "There is no silicon channel, gate metal or fixed charge, and the layer was put at the interface by hand. The potentials have no explicit long-range electrostatics. PET-MAD's energies favour large dipoles more than r²SCAN's do, so it probably exaggerates differences between layers. The slab's free faces can set its gap. The melt's height is fixed by an assumed volume for each oxide, which the added thickness mostly repeats.", "note": "This is one small glass. Its step scatters from glass to glass by 0.6 to 1.2 V, depending on the layer, so only the mean of many is a prediction. A state's shares are as the DFT code divides it among the atoms, and another division would give other shares.", "zero_of_the_shifts": "The blank only adds HfO₂ to HfO₂, which should shift nothing, yet its vacuum step lies 0.26 ± 0.05 V from that of the stack with no layer, for an unknown cause. So the zero of these shifts is unsure by about that much, and those from the blank were mostly more negative than the measured ones. This layer's mean shift is negative from the blank and positive from the stack with no layer, so the calculation doesn't show which way it moves a threshold.", "threshold_shift_of_all_cells_V": {"mean": -0.216, "standard_error": 0.086, "cells": 121, "mean_from_the_stack_with_no_layer": 0.033}, "r2SCAN": {"vacuum_step_hafnia_less_silica_eV": -1.312, "slab_gap_eV": 1.689, "highest_filled_state_shares": {"O": 0.95, "Si": 0.0, "Hf": 0.05, "Mo": 0.0, "V": 0.0}, "lowest_empty_state_shares": {"O": 0.28, "Si": 0.01, "Hf": 0.01, "Mo": 0.05, "V": 0.64}, "threshold_shift_V": 0.314, "largest_force_left_eV_per_angstrom": 0.077, "dopants": {"Mo": {"effective_coordination_number": 3.94, "oxygen_bond_angstrom": 1.784, "share_of_its_oxygens_on_Si": 0.2, "share_of_its_oxygens_on_Hf": 0.44}, "V": {"effective_coordination_number": 4.17, "oxygen_bond_angstrom": 1.759, "share_of_its_oxygens_on_Si": 0.33, "share_of_its_oxygens_on_Hf": 0.44}}, "Si_O_Si_bridges": 44, "oxygens_on_one_Si": 8, "O_O_bonds": 0}, "structure_from_the_learned_potentials": {"cell_angstrom": [10.5, 10.5, 31.0], "elements": "O O Si Si Si Si O Si O O O Si O O O O O O O O Si Si Si Si O O O O O O O Si O O O O O O Si O Si O O O Si Si Si Si O O Si Si Si O O O Si O O O O O O Si Si Si O O O O O O Hf O O O Hf O Hf O O Hf Hf O Hf O O O O Hf O Hf Hf O O O O O O O O O O O O O O O O Hf O O Hf Hf O Hf O O O O Hf Hf Hf O Hf Hf Hf Hf O O O O O O Hf O O O O Hf Hf O O Hf Mo O O V O O Mo V Mo O O O Mo Mo O Mo O O O O O O O O O O O O O O O", "tags": "0100001111100111010100100100001000100110110110111110111110110001001100001121112222212221222111221122212121111112122221121212122112112221121121211111111111111111111111111111111", "positions_angstrom": [[1.488, 1.186, 7.162], [3.424, 1.464, 9.904], [5.208, 3.607, 6.506], [2.001, 6.512, 8.727], [0.108, 1.765, 7.857], [2.524, 10.424, 6.936], [8.115, 0.952, 13.349], [7.362, 1.363, 14.721], [2.339, 3.388, 11.021], [1.539, 0.928, 11.686], [6.751, 4.156, 10.252], [10.142, 4.735, 8.157], [2.964, 9.984, 8.455], [9.269, 7.826, 10.369], [4.535, 9.618, 10.485], [2.764, 4.653, 17.906], [0.076, 7.246, 5.363], [6.906, 8.685, 10.871], [6.92, 10.474, 6.375], [5.255, 9.135, 12.89], [5.449, 0.636, 6.709], [6.545, 5.991, 6.648], [3.575, 4.335, 11.499], [3.738, 6.014, 6.371], [5.057, 3.62, 8.123], [6.318, 2.584, 14.378], [7.717, 6.801, 5.892], [5.443, 2.107, 6.03], [2.614, 6.814, 5.539], [1.752, 9.341, 6.005], [2.256, 7.132, 10.21], [5.653, 4.68, 9.186], [9.348, 0.839, 7.348], [1.266, 7.563, 7.731], [6.392, 0.699, 11.482], [9.539, 5.99, 7.336], [3.376, 6.123, 7.956], [2.827, 8.035, 12.81], [8.309, 4.063, 10.629], [9.103, 8.836, 6.478], [3.816, 9.041, 13.643], [0.658, 1.863, 9.424], [10.342, 3.314, 7.376], [5.326, 10.066, 17.513], [5.5, 3.923, 13.93], [9.23, 7.217, 6.292], [1.951, 1.901, 10.47], [5.796, 9.677, 11.478], [4.409, 4.94, 10.227], [9.103, 4.236, 9.26], [7.973, 1.097, 11.744], [4.172, 0.146, 9.334], [2.099, 6.928, 11.837], [8.435, 2.594, 11.319], [8.923, 5.279, 11.517], [0.499, 6.833, 12.117], [9.452, 6.822, 11.658], [7.96, 9.428, 8.572], [10.449, 9.626, 13.043], [8.804, 10.498, 10.859], [6.523, 4.466, 6.08], [3.907, 4.44, 5.944], [3.986, 0.092, 6.189], [8.286, 9.118, 10.138], [1.427, 7.761, 6.114], [8.323, 10.082, 7.146], [4.578, 3.661, 12.613], [2.849, 5.566, 12.253], [5.176, 6.732, 6.181], [1.083, 5.178, 8.767], [6.45, 5.825, 8.299], [5.37, 0.556, 8.328], [7.427, 1.683, 21.474], [8.457, 1.647, 15.852], [7.515, 4.225, 23.815], [2.283, 8.149, 21.797], [5.666, 9.537, 20.33], [4.101, 5.596, 20.109], [7.516, 8.006, 25.194], [0.52, 6.759, 23.612], [4.015, 4.231, 23.824], [5.766, 5.342, 24.098], [4.013, 8.009, 25.2], [0.605, 5.419, 19.955], [5.766, 0.097, 24.106], [0.515, 4.23, 23.824], [9.265, 1.46, 25.586], [9.267, 3.365, 18.284], [2.264, 1.465, 25.594], [4.015, 2.761, 25.218], [5.765, 1.462, 25.584], [0.554, 6.944, 21.476], [7.564, 7.187, 21.58], [5.689, 0.289, 22.022], [2.265, 9.157, 25.631], [2.265, 3.909, 25.637], [3.981, 0.422, 19.889], [0.603, 8.343, 19.964], [9.262, 3.905, 25.636], [0.518, 9.484, 23.814], [4.008, 1.512, 23.631], [5.773, 5.651, 22.031], [2.264, 6.715, 25.577], [2.334, 0.468, 21.876], [7.514, 1.507, 23.629], [7.346, 5.932, 20.026], [6.309, 7.732, 17.453], [3.754, 2.154, 16.958], [9.335, 8.158, 21.666], [5.125, 1.523, 18.375], [8.864, 0.289, 21.722], [4.003, 6.76, 23.614], [9.376, 9.551, 20.066], [0.517, 8.007, 25.199], [5.767, 9.153, 25.626], [2.265, 0.103, 24.112], [7.515, 9.48, 23.808], [4.021, 8.385, 19.962], [8.69, 0.802, 18.886], [4.013, 9.484, 23.814], [2.299, 9.522, 20.243], [0.515, 2.76, 25.218], [4.127, 1.73, 21.521], [9.266, 6.71, 25.566], [2.434, 4.472, 20.066], [9.265, 5.341, 24.098], [2.265, 5.347, 24.103], [4.005, 7.011, 21.552], [9.246, 5.631, 21.821], [5.768, 3.907, 25.637], [2.45, 3.011, 21.665], [4.358, 2.988, 19.728], [5.763, 6.713, 25.564], [0.517, 1.512, 23.631], [7.515, 2.758, 25.214], [2.277, 5.622, 21.888], [5.712, 2.917, 21.902], [9.264, 9.15, 25.624], [1.045, 9.774, 15.447], [5.837, 4.408, 20.445], [9.267, 0.097, 24.107], [4.402, 8.685, 15.209], [7.514, 6.754, 23.61], [9.125, 4.741, 19.842], [7.009, 6.061, 17.674], [7.07, 7.978, 15.098], [5.91, 4.822, 18.319], [5.812, 9.159, 16.126], [5.757, 8.157, 21.815], [9.856, 9.248, 17.887], [7.699, 6.513, 14.29], [8.594, 1.946, 17.668], [0.682, 10.161, 17.128], [4.521, 4.346, 15.204], [2.126, 9.858, 18.167], [9.968, 2.844, 21.392], [3.196, 3.772, 16.419], [0.921, 1.942, 21.094], [6.523, 5.173, 13.579], [1.139, 0.269, 13.427], [1.339, 2.703, 19.541], [6.952, 5.521, 16.028], [7.676, 3.409, 20.422], [7.489, 8.729, 19.982], [9.162, 5.991, 14.911], [8.756, 5.918, 18.076], [3.043, 10.428, 13.793], [0.445, 1.622, 14.145], [0.155, 1.316, 17.226], [0.55, 0.374, 20.218], [6.441, 0.927, 19.856], [6.822, 2.248, 17.681], [8.391, 7.354, 12.792], [6.475, 0.02, 15.261], [1.784, 3.602, 15.55]]}, "structure_after_r2SCAN": {"cell_angstrom": [10.5, 10.5, 31.0], "elements": "O O Si Si Si Si O Si O O O Si O O O O O O O O Si Si Si Si O O O O O O O Si O O O O O O Si O Si O O O Si Si Si Si O O Si Si Si O O O Si O O O O O O Si Si Si O O O O O O Hf O O O Hf O Hf O O Hf Hf O Hf O O O O Hf O Hf Hf O O O O O O O O O O O O O O O O Hf O O Hf Hf O Hf O O O O Hf Hf Hf O Hf Hf Hf Hf O O O O O O Hf O O O O Hf Hf O O Hf Mo O O V O O Mo V Mo O O O Mo Mo O Mo O O O O O O O O O O O O O O O", "tags": "0100001111100111010100100100001000100110110110111110111110110001001100001121112222212221222111221122212121111112122221121212122112112221121121211111111111111111111111111111111", "positions_angstrom": [[1.488, 1.186, 7.162], [3.444, 1.481, 9.891], [5.208, 3.607, 6.506], [2.001, 6.512, 8.727], [0.108, 1.765, 7.857], [2.524, 10.424, 6.936], [7.965, 0.86, 13.271], [7.206, 1.33, 14.612], [2.32, 3.426, 10.954], [1.58, 0.948, 11.649], [6.742, 4.15, 10.25], [10.142, 4.735, 8.157], [2.964, 9.984, 8.455], [9.255, 7.858, 10.365], [4.521, 9.586, 10.454], [2.518, 4.649, 17.614], [0.076, 7.246, 5.363], [6.906, 8.739, 10.917], [6.92, 10.474, 6.375], [5.177, 9.294, 12.883], [5.449, 0.636, 6.709], [6.545, 5.991, 6.648], [3.551, 4.366, 11.439], [3.738, 6.014, 6.371], [5.057, 3.62, 8.123], [6.236, 2.6, 14.276], [7.717, 6.801, 5.892], [5.443, 2.107, 6.03], [2.614, 6.814, 5.539], [1.752, 9.341, 6.005], [2.236, 7.147, 10.2], [5.653, 4.68, 9.186], [9.348, 0.839, 7.348], [1.266, 7.563, 7.731], [6.335, 0.766, 11.349], [9.539, 5.99, 7.336], [3.376, 6.123, 7.956], [2.794, 8.07, 12.764], [8.3, 4.086, 10.629], [9.103, 8.836, 6.478], [3.724, 9.119, 13.596], [0.659, 1.869, 9.416], [10.342, 3.314, 7.376], [5.163, 10.039, 17.464], [5.459, 3.959, 13.826], [9.23, 7.217, 6.292], [1.965, 1.922, 10.433], [5.766, 9.735, 11.454], [4.403, 4.993, 10.197], [9.104, 4.238, 9.264], [7.915, 1.131, 11.676], [4.172, 0.146, 9.334], [2.075, 6.942, 11.817], [8.425, 2.633, 11.353], [8.896, 5.318, 11.502], [0.481, 6.825, 12.109], [9.434, 6.854, 11.651], [7.96, 9.428, 8.572], [10.401, 9.576, 12.754], [8.774, 10.563, 10.793], [6.523, 4.466, 6.08], [3.907, 4.44, 5.944], [3.986, 0.092, 6.189], [8.273, 9.149, 10.138], [1.427, 7.761, 6.114], [8.323, 10.082, 7.146], [4.557, 3.653, 12.513], [2.844, 5.59, 12.227], [5.176, 6.732, 6.181], [1.083, 5.178, 8.767], [6.45, 5.825, 8.299], [5.37, 0.556, 8.328], [7.15, 1.71, 21.206], [8.321, 1.596, 15.727], [7.219, 4.258, 23.537], [1.995, 8.173, 21.536], [5.375, 9.559, 20.007], [3.811, 5.611, 19.84], [7.22, 8.038, 24.916], [0.225, 6.792, 23.334], [3.72, 4.263, 23.546], [5.47, 5.374, 23.82], [3.718, 8.041, 24.922], [0.336, 5.423, 19.701], [5.47, 0.13, 23.828], [0.22, 4.262, 23.546], [8.969, 1.492, 25.308], [9.005, 3.442, 18.027], [1.969, 1.497, 25.316], [3.719, 2.793, 24.94], [5.47, 1.494, 25.306], [0.279, 6.964, 21.208], [7.266, 7.234, 21.314], [5.396, 0.305, 21.739], [1.97, 9.19, 25.353], [1.97, 3.942, 25.359], [3.68, 0.445, 19.612], [0.319, 8.357, 19.706], [8.966, 3.938, 25.358], [0.222, 9.516, 23.536], [3.712, 1.544, 23.353], [5.478, 5.69, 21.758], [1.968, 6.747, 25.299], [2.059, 0.498, 21.61], [7.218, 1.54, 23.351], [7.035, 5.956, 19.766], [6.028, 7.73, 17.319], [3.53, 2.155, 16.647], [9.05, 8.175, 21.407], [4.845, 1.558, 18.125], [8.58, 0.31, 21.484], [3.708, 6.792, 23.336], [9.094, 9.575, 19.83], [0.222, 8.04, 24.921], [5.472, 9.186, 25.348], [1.97, 0.136, 23.834], [7.22, 9.512, 23.53], [3.724, 8.399, 19.687], [8.423, 0.898, 18.753], [3.718, 9.517, 23.536], [2.017, 9.536, 19.983], [0.22, 2.793, 24.94], [3.849, 1.74, 21.254], [8.971, 6.742, 25.288], [2.157, 4.482, 19.785], [8.97, 5.373, 23.82], [1.969, 5.38, 23.825], [3.72, 7.038, 21.276], [8.952, 5.661, 21.557], [5.473, 3.939, 25.359], [2.162, 3.038, 21.413], [4.063, 3.005, 19.463], [5.468, 6.745, 25.286], [0.221, 1.544, 23.353], [7.22, 2.791, 24.936], [1.995, 5.643, 21.615], [5.426, 2.939, 21.641], [8.968, 9.183, 25.346], [0.734, 9.8, 15.23], [5.545, 4.422, 20.197], [8.971, 0.13, 23.829], [4.264, 8.678, 15.149], [7.218, 6.786, 23.332], [8.865, 4.752, 19.625], [6.77, 6.076, 17.548], [6.968, 8.026, 15.053], [5.642, 4.805, 18.077], [5.671, 9.147, 16.054], [5.463, 8.194, 21.516], [9.52, 9.312, 17.66], [7.623, 6.547, 14.257], [8.313, 2.001, 17.496], [0.386, 10.187, 16.919], [4.439, 4.401, 15.054], [1.841, 9.83, 17.913], [9.688, 2.893, 21.089], [3.021, 3.798, 16.136], [0.651, 1.971, 20.825], [6.509, 5.185, 13.468], [0.988, 0.252, 13.31], [1.095, 2.698, 19.267], [6.759, 5.584, 15.88], [7.39, 3.448, 20.176], [7.215, 8.766, 19.721], [9.066, 6.04, 14.927], [8.528, 6.011, 17.911], [2.888, 10.457, 13.801], [0.15, 1.588, 13.901], [-0.038, 1.355, 17.074], [0.272, 0.389, 19.981], [6.134, 0.986, 19.607], [6.56, 2.283, 17.438], [8.363, 7.38, 12.776], [6.286, 0.045, 15.195], [1.68, 3.654, 15.156]]}, "run_times": ["melt and quench of 2 cells with the learned potential PET-MAD, 64 runs (175 atoms): 3,344 to 6,126 s each on 4 vCPUs (AMD EPYC, Intel Xeon).", "r²SCAN relaxation, 128 runs (175 atoms): 108 to 1,922 s each on 16 vCPUs (AMD EPYC, Intel Xeon).", "HSE06 single point, 3 runs (175 atoms): 608 to 1,364 s each on 16 vCPUs (AMD EPYC, Intel Xeon)."]}